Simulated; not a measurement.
{"formula": "Ca10Ge16B6O51", "space_group": "Pba2", "property": "relaxed structure and ground state", "method": {"name": "optB86b-vdW", "program": "VASP 6.6.1", "in_general": "The crystal is relaxed with density functional theory in VASP, a plane-wave PAW code, using optB86b-vdW, a nonlocal van der Waals functional, with spin. DFT starts from a learned potential's guess (PET-MAD or PET-OMat) where that lies near the starting structure, and from the starting structure too where the guess goes far. A few collinear magnetic orders are tried wherever a moment survives, and the relaxation keeps the starting symmetry unless such an order lowers it. All this is at 0 K, for perfectly ordered crystals, without zero-point energy, spin–orbit coupling or a Hubbard U. VASP gives the energies, forces and stresses, and our own optimiser moves the atoms and the cell, with the stress corrected for the finite cutoff."}, "structure": {"cell": {"a": 15.155, "b": 26.436, "c": 4.739}, "sites": [["Ca", "4c", 0.0064, 0.0989, -0.0015], ["Ca", "4c", 0.1156, 0.7958, 0.0127], ["Ca", "4c", 0.1384, 0.6465, 1], ["Ca", "4c", 0.147, 0.2233, 0.0138], ["Ca", "4c", 0.2446, 0.9244, 0.032], ["Ge", "4c", 0.0085, 0.7154, 0.5134], ["Ge", "4c", 0.0411, 0.4227, 0.5212], ["Ge", "4c", 0.0808, 0.3466, 0.0213], ["Ge", "4c", 0.1072, 0.9943, 0.513], ["Ge", "4c", 0.1467, 0.5253, 0.5174], ["Ge", "4c", 0.189, 0.1295, 0.5204], ["Ge", "4c", 0.2154, 0.0494, 0.0201], ["Ge", "4c", 0.2149, 0.3232, 0.5259], ["B", "4c", 0.0201, 0.1782, 0.4804], ["B", "4c", 0.1233, 0.8811, 0.4898], ["B", "4c", 0.2002, 0.723, 0.5529], ["O", "2a", 0, 0, 0.6854], ["O", "4c", 0.0006, 0.3822, 0.7904], ["O", "4c", 0.0057, 0.2284, 0.3211], ["O", "4c", 0.018, 0.6672, 0.2567], ["O", "4c", 0.0253, 0.1814, 0.7741], ["O", "4c", 0.0493, 0.8542, 0.3595], ["O", "4c", 0.0565, 0.5556, 0.347], ["O", "4c", 0.0694, 0.2886, 0.7876], ["O", "4c", 0.1037, 0.1587, 0.3286], ["O", "4c", 0.1061, 0.4703, 0.6927], ["O", "4c", 0.113, 0.4014, 0.2507], ["O", "4c", 0.1104, 0.7185, 0.7015], ["O", "4c", 0.1103, 0.0419, 0.249], ["O", "4c", 0.1158, 0.9349, 0.3412], ["O", "4c", 0.1289, 0.8821, 0.7833], ["O", "4c", 0.1435, 0.0912, 0.7887], ["O", "4c", 0.1467, 0.301, 0.2522], ["O", "4c", 0.1768, 0.365, 0.7892], ["O", "4c", 0.1855, 0.9932, 0.7903], ["O", "4c", 0.1867, 0.5663, 0.786], ["O", "4c", 0.2003, 0.7227, 0.2611], ["O", "4c", 0.203, 0.8573, 0.3379], ["O", "4c", 0.2216, 0.5037, 0.2532], ["O", "4c", 0.2386, 0.77, 0.7024], ["O", "4c", 0.2438, 0.6035, 0.2528], ["O", "4c", 0.2478, 0.1785, 0.6992]], "relaxed_in": "optB86b-vdW", "starting_structure": "a measured one from the Crystallography Open Database", "before_relaxation": {"space_group": "Pba2", "cell": {"a": 15.119, "b": 26.338, "c": 4.714}, "sites": [["Ca", "4c", 0.0071, 0.0986, 0], ["Ca", "4c", 0.1161, 0.7956, 0.0095], ["Ca", "4c", 0.138, 0.6457, 0.9988], ["Ca", "4c", 0.1468, 0.2235, 0.0119], ["Ca", "4c", 0.2459, 0.9247, 0.0261], ["Ge", "4c", 0.0088, 0.7155, 0.5107], ["Ge", "4c", 0.0412, 0.4223, 0.517], ["Ge", "4c", 0.0807, 0.3461, 0.018], ["Ge", "4c", 0.1074, 0.9942, 0.511], ["Ge", "4c", 0.147, 0.5252, 0.5138], ["Ge", "4c", 0.1885, 0.1293, 0.5162], ["Ge", "4c", 0.2154, 0.0493, 0.0168], ["Ge", "4c", 0.2147, 0.3232, 0.5212], ["B", "4c", 0.0198, 0.1785, 0.4807], ["B", "4c", 0.1249, 0.8808, 0.4898], ["B", "4c", 0.2007, 0.7227, 0.5388], ["O", "2a", 0, 0, 0.6728], ["O", "4c", 0.0018, 0.3822, 0.7872], ["O", "4c", 0.0064, 0.2285, 0.3211], ["O", "4c", 0.0176, 0.6677, 0.2529], ["O", "4c", 0.0253, 0.1812, 0.7718], ["O", "4c", 0.0499, 0.854, 0.3587], ["O", "4c", 0.057, 0.5561, 0.3537], ["O", "4c", 0.0675, 0.2891, 0.7823], ["O", "4c", 0.1031, 0.158, 0.3273], ["O", "4c", 0.1071, 0.47, 0.6805], ["O", "4c", 0.1112, 0.4007, 0.2461], ["O", "4c", 0.1114, 0.7183, 0.6914], ["O", "4c", 0.1118, 0.0413, 0.2458], ["O", "4c", 0.1161, 0.9351, 0.3399], ["O", "4c", 0.1291, 0.8822, 0.7827], ["O", "4c", 0.1448, 0.0909, 0.7845], ["O", "4c", 0.1466, 0.3016, 0.2507], ["O", "4c", 0.1763, 0.3639, 0.7859], ["O", "4c", 0.1844, 0.9942, 0.7861], ["O", "4c", 0.1877, 0.5651, 0.7825], ["O", "4c", 0.2009, 0.7224, 0.2555], ["O", "4c", 0.2032, 0.8576, 0.3379], ["O", "4c", 0.2208, 0.5046, 0.2487], ["O", "4c", 0.2399, 0.7699, 0.6934], ["O", "4c", 0.2451, 0.6028, 0.2493], ["O", "4c", 0.2478, 0.1779, 0.6922]]}}, "values": {"volume_Å3_per_atom": 11.44, "density_g_per_cm3": 4.27, "formation_energy_eV_per_atom": -2.388, "band_gap_eV": 3.01, "least_direct_gap_eV": 3.08, "magnetic_order": "none"}, "measured": ["The calculation began from the structure of COD 4326211 (Inorganic Chemistry, 2011, doi:10.1021/ic2008254)."], "notes_on_the_results": {"notes": ["Relaxed Ca₁₀Ge₁₆B₆O₅₁: space group Pba2, 166 atoms in the primitive cell, 11.44 Å³ per atom, 4.27 g/cm³", "Neighbours: Ca1 has 8 O (7 at 2.27 to 2.67 and 1 at 3.01 Å) [1 more O at 3.38 Å]. Ca2 has 8 O at 2.43 to 2.60 Å. Ca3 has 7 O at 2.26 to 2.54 Å [1 more O at 3.16 Å]. Ca4 has 8 O at 2.34 to 2.59 Å. Ca5 has 8 O (7 at 2.28 to 2.47 and 1 at 3.03 Å). Ge1, Ge2, Ge4, Ge5, Ge6 and Ge8 have 4 O at 1.76 to 1.82 Å [GeO₄ tetrahedron, angles 102 to 123°]. Ge3 and Ge7 have 6 O at 1.88 to 1.94 Å [GeO₆ octahedron, angles 83 to 97°]. B1, B2 and B3 have 4 O at 1.38 to 1.59 Å. O1 has 2 Ge at 1.82 Å (127° apart) and 2 Ca at 3.01 Å. O2, O4, O8, O11, O13, O16, O17, O18, O19, O20, O23 and O25 have 2 Ge at 1.76 to 1.94 Å (119 to 125° apart) and 1 Ca at 2.26 to 2.48 Å. O3, O12, O14, O22, O24 and O26 have 1 B at 1.54 to 1.59 Å, 1 Ge at 1.76 to 1.79 Å (B–O–Ge 119 to 126°) and 2 Ca at 2.38 to 2.62 Å. O5, O15 and O21 have 1 B at 1.38 to 1.40 Å and 3 Ca at 2.34 to 2.60 Å. O6 has 2 B at 1.47 Å (132° apart) and 2 Ca at 2.27 and 2.47 Å. O7 has 2 Ge at 1.78 and 1.79 Å (125° apart). O9 has 1 B at 1.55 Å, 1 Ge at 1.76 Å (B–O–Ge 121°) and 2 Ca at 2.36 and 2.67 Å. O10 has 2 Ge at 1.79 Å (123° apart) and 1 Ca at 3.03 Å. The shortest Ca–B distance is 3.06 Å, Ge–Ge 3.15 Å, Ca–Ge 3.33 Å and Ca–Ca 3.34 Å.", "Formation energy: −2.388 eV per atom, from fcc Ca (space group Fm-3m), Ge (space group Fd-3m), α-rhombohedral B (space group R-3m) and O₂ molecules.", "Magnetism: no moments survive from a start with parallel spins.", "Band gap (optB86b-vdW): 3.01 eV, indirect, from the zone-boundary point k = (0, 0, 0.5) to Γ. The least direct gap is 3.08 eV, at Γ. Here k is in the reciprocal axes of the conventional cell."]}, "run_times": {"this_calculation": ["The learned potential PET-MAD, first guess at the structure, which DFT may not use (166 atoms): 63 s on 4 vCPUs (Intel Xeon).", "VASP, optB86b-vdW single point, 2 runs (166 atoms): 87 min (4 k-points, spin-polarised, light settings) and 8.0 h (12 k-points) on 32 vCPUs (AMD EPYC).", "The learned potential PET-OMat, finite-difference Hessian to precondition DFT's relaxation (166 atoms): 1.9 min on 4 vCPUs (AMD EPYC).", "VASP, optB86b-vdW relaxation (166 atoms, 4 k-points, 5 steps): 6.8 h on 32 vCPUs (AMD EPYC).", "VASP, optB86b-vdW single point with band energies (166 atoms, 8 k-points, bands at 50 k-points): 9.9 h on 32 vCPUs (AMD EPYC).", "Together these used 839 vCPU-hours."]}}